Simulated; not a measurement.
{"formula": "Cs2AgBr3Cl", "space_group": "Amm2", "property": "band gap", "method": {"name": "HSE06, without phonons or spin–orbit coupling", "program": "dft", "known_error": "We have no test on such magnets, and in our tests on 44 magnetic insulators of 3d metals HSE06 missed the measured gap by 0.7 eV on average."}, "notes": ["Whether the gap is direct is judged in the zone of the magnetic cell, which is twice as large as the crystal's primitive cell and folds its bands.", "The remaining notes are on the crystal's structure and ground state.", "r²SCAN+rVV10 can choose the wrong magnetic order, or give one to a crystal that really has none."], "values": {"band_gap_eV": 1.36, "gap_type": "indirect", "least_direct_gap_eV": 1.42, "sizes_of_the_largest_moments_within_atomic_spheres_μB": {"Ag": 0.32, "Br": 0.14, "Cl": 0.11}}, "structure": {"cell": {"a": 4.635, "b": 10.796, "c": 11.273}, "sites": [["Cs", "4d", 0, 0.2394, 0], ["Ag", "2b", 0.5, 0, 0.2522], ["Br", "2b", 0.5, 0, 0.48], ["Br", "4e", 0.5, 0.24, 0.2508], ["Cl", "2b", 0.5, 0, 0.0337]], "relaxed_in": "r²SCAN+rVV10", "starting_structure": "a calculated one from the Open Quantum Materials Database"}, "ground_state": {"method": "r²SCAN+rVV10", "program": "dft", "energy_above_hull_meV_per_atom": 80, "band_gap_eV": 0.54, "magnetic_order": "antiferromagnetic"}, "run_times": {"this_property": ["HSE06 single point with band energies (14 atoms, 16 k-points, bands at 5 k-points, spin-polarised): 89 s on 16 vCPUs (Intel Xeon)."]}}